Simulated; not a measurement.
{"formula": "C2H3MnN9O", "space_group": "P2_1/c", "property": "magnetic ordering temperature, exchange couplings and magnons", "method": {"name": "r²SCAN+rVV10 fit to collinear orders' energies, with a classical Monte Carlo", "program": "The DFT code and UppASD 6.0.2", "known_error": "On insulators in our tests, it came within a quarter of the measured ordering temperature for 8 of 17, and was mostly too high."}, "notes": ["The couplings are from the energies of collinear orders, with the relaxed crystal held. 14 runs were made, in cells of up to 128 atoms. The k-meshes have 8 to 16 points.", "The magnons are from linear spin-wave theory without anisotropy.", "The Curie–Weiss temperature is much rougher than an ordering temperature, and can have the wrong sign where couplings compete.", "A coupling's neighbours are the number of such pairs that an atom of its first site has, on average.", "With the same couplings, quantum spins S would have mean-field and Curie–Weiss temperatures (S + 1)/S times as large as these classical ones.", "For Cr, Mn, Fe and Ni, r²SCAN's couplings are about 1.2 to 2.2 times too strong (judging by Alaei et al., arXiv:2504.15764). Classical spins order too low, which partly hides that in the temperature.", "The remaining notes are on the crystal's structure and ground state.", "Without a U, the gap in r²SCAN+rVV10 of a compound with moments on an open d shell can be several times too narrow.", "r²SCAN+rVV10 can choose the wrong magnetic order, or give one to a crystal that really has none."], "caution": "The crystal's structure or ground state is in some doubt; see the notes after the results.", "structure": {"cell": {"a": 6.246, "b": 9.622, "c": 11.51, "beta": 115.73}, "sites": [["Mn", "4e", 0.1645, 0.1639, 0.1299], ["C", "4e", 0.1598, 0.5576, 0.9373], ["C", "4e", 0.3157, 0.725, 0.1092], ["O", "4e", 0.3335, 0.1828, 0.0006], ["N", "4e", 0.0113, 0.1334, 0.6532], ["N", "4e", 0.028, 0.0621, 0.2664], ["N", "4e", 0.0886, 0.0543, 0.7601], ["N", "4e", 0.1805, 0.6653, 0.5505], ["N", "4e", 0.1874, 0.0643, 0.3907], ["N", "4e", 0.2907, 0.5937, 0.0626], ["N", "4e", 0.272, 0.5615, 0.6366], ["N", "4e", 0.4484, 0.6064, 0.7396], ["N", "4e", 0.4855, 0.7412, 0.7258], ["H", "4e", 0.264, 0.1231, 0.9235], ["H", "4e", 0.3008, 0.2223, 0.4632], ["H", "4e", 0.3933, 0.5178, 0.1253]], "relaxed_in": "r²SCAN+rVV10", "starting_structure": "a measured one from the Crystallography Open Database"}, "values": {"neel_temperature_K": 12, "mean_field_temperature_K": 18, "curie_weiss_temperature_K": -18, "model_keeps_the_order": true, "magnon_bandwidth_meV": 1.9, "fastest_magnon_speed_km_per_s": 1.2, "slowest_magnon_speed_km_per_s": 0.48, "mean_spins_with_what_they_induce_μB": {"Mn": 5.0}, "chief_couplings": [{"pair": "Mn–Mn", "distance_Å": 4.22, "neighbours": 1, "spins": "parallel", "J_meV": -0.03}, {"pair": "Mn–Mn", "distance_Å": 6.19, "neighbours": 2, "spins": "opposed", "J_meV": -0.57}, {"pair": "Mn–Mn", "distance_Å": 6.32, "neighbours": 2, "spins": "opposed", "J_meV": -1.25}, {"pair": "Mn–Mn", "distance_Å": 6.61, "neighbours": 2, "spins": "opposed", "J_meV": -0.51}]}, "ground_state": {"method": "r²SCAN+rVV10", "program": "dft", "energy_above_hull_meV_per_atom": 230, "magnetic_order": "antiferromagnetic"}, "notes_on_the_results": {"notes": ["They are fitted to E = −Σ J e·e over pairs of unit vectors, so a positive J favours parallel spins. There are 7 couplings, out to 6.9 Å, which take in those of longer bonds. Of the couplings, 3 are too small to tell from none, and taken as none. The fit misses the energies by 0.02 meV per spin, where those energies span 4.6 meV per spin.", "All of one atom's couplings add up to: Mn +4.62 meV. In such a sum each counts as positive where it favours this order. In the model, parallel spins lie 4.6 meV per spin above this order, with the structure held.", "In the model this order is stable against every small turn, so no spiral, canting or other order lies lower.", "The remaining notes are on the crystal's structure and ground state.", "Its volume ends 5% smaller than in the measured structure from which it began."]}, "run_times": {"this_property": ["r²SCAN+rVV10 single point, 14 runs (spin-polarised): from 17 s (64 atoms, 16 k-points) to 38 s (128 atoms, 8 k-points) on 16 vCPUs (AMD EPYC), summing to 5.8 min.", "UppASD, classical Heisenberg Monte Carlo temperature scan with the model's ground state and spin waves (4 spins and 14 couplings per cell, supercells of some thousands of spins): 40 s on 16 vCPUs (AMD EPYC).", "Together these used 1.7 vCPU-hours."]}}